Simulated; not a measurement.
{"formula": "TeSe2", "space_group": "P2", "property": "orbital make-up of the electronic states", "method": {"name": "r²SCAN+rVV10, with Löwdin's projections of the states", "program": "our DFT code", "known_error": "In our tests on 61 crystals, our DFT code and VASP agreed within 0.05 eV on a centre and 1 point on a share nine times in ten, but another choice of orbitals often changes a share by 10 to 60% of itself, and typically moves a centre by 0.1 eV, or by 0.3 for an early metal's d and 0.7 for a metal's p."}, "notes": ["Our DFT code projects the states on free atoms' orbitals, made orthogonal by Löwdin's method, and our own script averages over energy, so counts and shares are approximate.", "A shell's centre is the mean energy of the middle 80% of its filled states, over all its element's atoms, and its marks are the means around their 10% and 90% points. Its count includes its share of the bonds, so a formally empty shell has one too.", "Energies are from the valence-band top, and states are counted down to −17 eV. A shell may have gaps between its marks, so its centre is a mean and needn't be a level. Weight in a distant band can pull a mark far out, and the centre too.", "The shares of the highest filled and the lowest empty state are means over any states that are degenerate with them. Those within 0.3 eV can differ, since a flatter band nearby can outweigh that state.", "The rest of the states lies in shells that aren't named, such as most elements' outer s, or in no orbital, as between the atoms.", "These states are calculated without spin–orbit coupling, which would split Se 4p and Te 5p.", "The remaining notes are on the crystal's structure and ground state.", "With spin–orbit coupling a gap in r²SCAN+rVV10 is usually too narrow, so it needn't be nearer the real one than the gap without."], "caution": "The crystal's structure or ground state is in some doubt; see the notes after the results.", "values": {"filled_shells": {"Te 5s": {"electrons_per_atom": 1.9, "centre_eV": -11.14, "lower_mark_eV": -13.9, "upper_mark_eV": -6.3}, "Te 5p": {"electrons_per_atom": 3.9, "centre_eV": -2.96, "lower_mark_eV": -6.9, "upper_mark_eV": -0.7}, "Se 4p": {"electrons_per_atom": 4.1, "centre_eV": -3.42, "lower_mark_eV": -7.1, "upper_mark_eV": -1.1}}, "shares_within_0.3_eV_of_the_valence_band_top_percent": {"Se 4p": 52, "Te 5p": 40, "Te 5s": 2, "the rest": 5}, "shares_within_0.3_eV_of_the_conduction_band_bottom_percent": {"Se 4p": 69, "Te 5p": 20, "Te 5s": 1, "the rest": 10}, "shares_of_the_highest_filled_state_percent": {"Se 4p": 48, "Te 5p": 44, "Te 5s": 2, "the rest": 6}, "shares_of_the_lowest_empty_state_percent": {"Se 4p": 65, "Te 5p": 21, "Te 5s": 1, "the rest": 12}}, "structure": {"cell": {"a": 5.321, "b": 4.374, "c": 7.537, "beta": 90.73}, "sites": [["Te", "2e", 0.3282, 0, 0.1357], ["Se", "1a", 0, 0.6249, 0], ["Se", "1b", 0, 0.1876, 0.5], ["Se", "2e", 0.334, 0.5198, 0.61]], "relaxed_in": "r²SCAN+rVV10", "starting_structure": "a calculated one from the Alexandria database"}, "ground_state": {"method": "r²SCAN+rVV10", "program": "our DFT code", "energy_above_hull_meV_per_atom": 30, "magnetic_order": "none"}, "notes_on_the_results": {"notes": ["The remaining notes are on the crystal's structure and ground state.", "The crystal's relaxation moved far from the starting structure.", "The crystal's relaxation began in space group P1 with 6 atoms in the primitive cell, and ended within 0.03 Å of the higher symmetry of space group P2.", "The crystal lies 30 meV per atom above another structure of this formula, one from the Materials Project in space group C2.", "In r²SCAN+rVV10, a gap as narrow as this crystal's is often half the real one, or less."]}, "run_times": {"this_property": ["Our DFT code, r²SCAN+rVV10 single point with density of states (6 atoms, 168 k-points, 1,144-point k-mesh for the density of states): 52 s on 16 vCPUs (AMD EPYC)."]}}